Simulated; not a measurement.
{"formula": "Be2GeSiAs4", "space_group": "I-4", "property": "dielectric response", "method": {"name": "r²SCAN perturbation theory, at 0 K", "program": "dft", "known_error": "In our tests against measurements, in r²SCAN, electronic permittivities of main-group and closed-shell compounds were typically 4% too high (65 crystals), and static ones under 20 were 4% off (85, mostly measured at room temperature)."}, "notes": ["In our tests on crystals that have gaps under 1.5 eV and no Pb or Bi, the electronic permittivity was up to 40% off.", "The indices and the reflectance, at normal incidence, hold well below the gap and above the vibrations, and the polarisability is by Clausius and Mossotti's relation. A single permittivity is a mean over directions, and the single index and the reflectance follow from the mean electronic permittivity. The principal indices are listed lowest first, and the birefringence is their spread.", "Tensors have x along a and y in the plane of a and b, and a Born tensor is that of the atom at its site's listed position, with a row for each direction of the field. An element's sites are numbered in the structure's order.", "The listed frequencies are harmonic, at Γ and transverse, with each degenerate set given once. Stability away from Γ wasn't calculated.", "The static permittivity is for a cell that keeps its shape, so it leaves out any part from a piezoelectric strain."], "caution": "Some of these results are doubtful; see the notes after them.", "structure": {"cell": {"a": 5.367, "c": 10.745}, "sites": [["Be", "2a", 0, 0, 0], ["Be", "2c", 0, 0.5, 0.25], ["Ge", "2b", 0, 0, 0.5], ["Si", "2d", 0, 0.5, 0.75], ["As", "8g", 0.2274, 0.2441, 0.1273]], "relaxed_in": "r²SCAN", "starting_structure": "a calculated one from the Open Quantum Materials Database"}, "values": {"static_permittivity": 11.4, "electronic_permittivity": 10.4, "ionic_permittivity": 1.03, "refractive_index": 3.23, "principal_refractive_indices": [3.225, 3.226, 3.226], "birefringence": 0.001, "reflectance_below_the_gap": 0.277, "electronic_polarisability_Å3_per_formula_unit": 28.0, "static_permittivity_tensor": [[11.3, 0, 0], [0, 11.3, 0], [0, 0, 11.6]], "electronic_permittivity_tensor": [[10.4, 0, 0], [0, 10.4, 0], [0, 0, 10.4]], "born_charges_e": [{"site": "Be1", "mean": 1.04, "tensor": [[0.98, 0.25, 0], [-0.25, 0.98, 0], [0, 0, 1.16]]}, {"site": "Be2", "mean": 1.06, "tensor": [[1.11, -0.3, 0], [0.3, 1.11, 0], [0, 0, 0.95]]}, {"site": "Ge", "mean": 1.77, "tensor": [[1.7, -0.26, 0], [0.26, 1.7, 0], [0, 0, 1.91]]}, {"site": "Si", "mean": 1.7, "tensor": [[1.65, 0.49, 0], [-0.49, 1.65, 0], [0, 0, 1.8]]}, {"site": "As", "mean": -1.39, "tensor": [[-1.25, 0.03, -0.07], [0.12, -1.47, -0.21], [-0.2, -0.41, -1.45]]}], "infrared_active_frequencies_cm-1": [117, 150, 156, 171, 272, 276, 382, 396, 485, 517, 532, 550], "permittivity_that_each_adds": [0.03, 0.13, 0.07, 0.03, 0.1, 0.04, 0.06, 0.14, 0.07, 0.23, 0.13, 0.01], "other_optical_frequencies_cm-1": [201, 205, 232], "highest_polar_longitudinal_frequency_cm-1": 552}, "ground_state": {"method": "r²SCAN", "program": "dft", "energy_above_hull_meV_per_atom": 0, "magnetic_order": "none"}, "notes_on_the_results": {"notes": ["The k-mesh may be coarse for the vibrations. It wasn't refined further, since a small error in their forces would change the static permittivity by under 4%.", "The least direct gap is only 1.41 eV in r²SCAN, whose gaps are usually too narrow, so the electronic permittivity and the figures that follow from it may be too large. In our tests r²SCAN's ε∞ was 7% above measurement in GaAs, but 29% in Cu₂O, whose band edge has d states.", "Of the 1.03 that the ions add to the mean permittivity, 0.23 comes from the vibration at 517 cm⁻¹ (kinetic energy 91% Be), 0.14 from that at 396 cm⁻¹ (81% Si and 16% As) and 0.13 from that at 532 cm⁻¹ (87% Be). The lowest vibration that adds 0.1 or more is at 150 cm⁻¹ (62% As and 32% Ge), and adds 0.13. The polar vibrations' mean frequency, weighted by what each adds and taken over inverse squares, is 265 cm⁻¹. That leaves out those under 150 cm⁻¹, which together add only 0.03.", "The lowest optical vibration's kinetic energy is 71% As and 19% Ge, and the highest one's 94% Be.", "The remaining notes are on the crystal's structure and ground state.", "At its size, the gap in r²SCAN is typically 20 to 40% too narrow, by our tests, and can be under half the real one."]}, "run_times": {"this_property": ["r²SCAN DFPT Γ-point phonons, permittivity and Born charges with their ground state (8 atoms, 128 k-points, 128-point k-mesh for the field's response in a reduced basis): 3.7 min on 16 vCPUs (AMD EPYC)."]}}